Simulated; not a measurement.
{"formula": "BaSrZn2O2Te2", "space_group": "P3m1", "property": "phonon spectrum", "method": {"name": "harmonic phonons by finite displacements in r²SCAN", "program": "The DFT code for the forces and phonopy 4.13 for the interpolation, with our own scripts for the force constants and sums", "known_error": "In our tests of r²SCAN on insulators without moments, the highest optical frequency at Γ, without any longitudinal shift, was typically 1.3% from the measured one (91 crystals) and the entropy at 298 K 1.2% (62), with nine in ten within about 6 and 4%, but one soft polar mode was 30% too low."}, "notes": ["The force constants are from frozen waves at 4 distinct wavevectors, on a superlattice that is at least 8 Å across.", "The LO–TO splitting is from Born charges and ε∞ found by perturbation theory with r²SCAN.", "The optical frequencies at Γ are without the shift of the longitudinal modes.", "On a superlattice under 10 Å across the displacements may be off by 5% or more, since it has few of the long waves on which they rest.", "The sums over the modes are given whether or not the crystal survives to each temperature, and leave out anharmonicity and thermal expansion.", "An instability between the calculated wavevectors could be missed, as could a weak one to a uniform strain.", "The Debye temperature is that of a Debye spectrum with the same mean frequency, and can lie far from the usual one, which rests on the sound waves.", "The dispersion's lines are in the reciprocal axes of the conventional cell, and run from Γ up to the wave that doubles the primitive cell. A point with * is interpolated, which is least sure for the lowest branches, and can make a real mode imaginary. At ζ = 0 the longitudinal modes have their shift for that direction. On a superlattice under 10 Å across, a low mode with * can be off by half or more, as one was in our test of HfVGe.", "The values leave out spin–orbit coupling.", "The remaining notes are on the crystal's structure and ground state.", "The gap in r²SCAN is typically 20 to 30% too narrow, by our tests.", "With spin–orbit coupling a gap in r²SCAN is usually too narrow, so it needn't be nearer the real one than the gap without."], "values": {"has_imaginary_modes": false, "highest_frequency_cm-1": 584, "optical_frequencies_at_gamma_cm-1": [40, 40, 64, 64, 76, 79, 79, 107, 122, 148, 148, 149, 149, 176, 183, 268, 268, 281, 281, 521, 579], "highest_longitudinal_frequency_at_gamma_cm-1": 584, "frequencies_at_zone_boundary_cm-1": {"A": [25, 25, 27, 27, 46, 49, 68, 68, 77, 77, 124, 140, 148, 148, 149, 149, 179, 184, 268, 268, 281, 281, 574, 584], "M": [46, 58, 63, 77, 85, 86, 87, 100, 104, 110, 134, 143, 149, 149, 163, 167, 185, 186, 254, 266, 326, 354, 498, 516], "L": [47, 56, 65, 74, 86, 87, 89, 101, 104, 109, 134, 142, 149, 149, 165, 166, 184, 186, 254, 266, 329, 353, 498, 516]}, "dispersion_cm-1": {"(ζ, 0, 0)": {"ζ = 0": [0, 0, 0, 40, 40, 64, 64, 76, 79, 82, 107, 122, 148, 148, 149, 166, 176, 183, 268, 275, 281, 338, 521, 579], "ζ = 1/8*": [22, 25, 42, 46, 54, 62, 68, 82, 87, 96, 103, 117, 148, 149, 149, 165, 176, 182, 266, 279, 296, 341, 518, 560], "ζ = 1/4*": [38, 47, 47, 65, 70, 77, 81, 90, 99, 107, 114, 118, 148, 149, 154, 162, 180, 183, 261, 274, 318, 347, 511, 532], "ζ = 3/8*": [44, 55, 60, 72, 80, 83, 89, 100, 100, 112, 126, 135, 148, 149, 161, 168, 181, 185, 256, 268, 325, 352, 502, 519], "ζ = 1/2": [46, 58, 63, 77, 85, 86, 87, 100, 104, 110, 134, 143, 149, 149, 163, 167, 185, 186, 254, 266, 326, 354, 498, 516]}, "(ζ, ζ, 0)": {"ζ = 0": [0, 0, 0, 40, 40, 64, 64, 76, 79, 82, 107, 122, 148, 148, 149, 166, 176, 183, 268, 275, 281, 338, 521, 579], "ζ = 1/6*": [51, 53, 59, 65, 68, 82, 86, 96, 99, 109, 113, 122, 151, 151, 156, 161, 180, 181, 263, 277, 319, 345, 508, 527], "ζ = 1/4*": [61, 70, 75, 77, 80, 84, 91, 102, 110, 120, 124, 135, 155, 156, 159, 162, 180, 181, 271, 287, 313, 337, 498, 517], "ζ = 1/3*": [63, 75, 76, 84, 87, 90, 93, 98, 122, 122, 132, 136, 154, 155, 161, 161, 179, 181, 292, 292, 312, 313, 494, 515], "ζ = 1/2": [46, 58, 63, 77, 85, 86, 87, 100, 104, 110, 134, 143, 149, 149, 163, 167, 185, 186, 254, 266, 326, 354, 498, 516]}, "(0, 0, ζ)": {"ζ = 0": [0, 0, 0, 40, 40, 64, 64, 76, 79, 79, 113, 146, 148, 148, 149, 149, 178, 185, 268, 268, 281, 281, 574, 584], "ζ = 1/8*": [7, 7, 12, 39, 39, 64, 64, 73, 79, 79, 115, 145, 148, 148, 149, 149, 178, 184, 268, 268, 281, 281, 574, 584], "ζ = 1/4*": [13, 13, 24, 36, 36, 66, 66, 66, 78, 78, 119, 143, 148, 148, 149, 149, 178, 184, 268, 268, 281, 281, 574, 584], "ζ = 3/8*": [20, 20, 31, 31, 36, 57, 67, 67, 77, 77, 123, 141, 148, 148, 149, 149, 179, 184, 268, 268, 281, 281, 574, 584], "ζ = 1/2": [25, 25, 27, 27, 46, 49, 68, 68, 77, 77, 124, 140, 148, 148, 149, 149, 179, 184, 268, 268, 281, 281, 574, 584]}}, "density_of_states": {"bin_width_cm-1": 40, "percent_of_modes": [2, 19, 22, 17, 14, 0, 7, 4, 6, 0, 0, 0, 6, 2, 0]}, "mean_frequency_cm-1": 177, "mean_frequency_by_element_cm-1": {"Ba": 98, "Sr": 116, "Zn": 150, "O": 347, "Te": 104}, "debye_temperature_of_the_mean_frequency_K": 340, "widest_gap_cm-1": 140, "branch_groups": [{"branches": 16, "range_cm-1": [0, 168], "kinetic_energy_percent": {"Te": 35, "Zn": 29, "Ba": 17, "Sr": 17}}, {"branches": 2, "range_cm-1": [176, 186], "kinetic_energy_percent": {"Zn": 54, "Te": 22, "Sr": 11}}, {"branches": 4, "range_cm-1": [254, 354], "kinetic_energy_percent": {"O": 94}}, {"branches": 2, "range_cm-1": [494, 584], "kinetic_energy_percent": {"O": 86, "Zn": 13}}], "zero_point_energy_meV_per_atom": 32.9, "vibrational_free_energy_meV_per_atom": {"50 K": 32, "100 K": 27, "200 K": 5, "298 K": -27, "600 K": -167, "1000 K": -413}, "vibrational_entropy_J_per_K_mol_atoms": {"50 K": 5.1, "100 K": 13.9, "200 K": 26.9, "298 K": 35.8, "600 K": 52.4, "1000 K": 65.0}, "isochoric_heat_capacity_J_per_K_mol_atoms": {"50 K": 9.0, "100 K": 16.1, "200 K": 21.2, "298 K": 23.0, "600 K": 24.4, "1000 K": 24.7}, "isochoric_specific_heat_at_298_K_J_per_g_K": 0.286, "mean_on_site_force_constant_N_per_m": {"Ba": 96, "Sr": 80, "Zn": 120, "O": 128, "Te": 96}, "rms_displacement_along_one_axis_at_298_K_Å": {"Ba": 0.102, "Sr": 0.101, "Zn": 0.113, "O": 0.108, "Te": 0.101}, "rms_displacement_along_one_axis_at_0_K_Å": {"Ba": 0.039, "Sr": 0.044, "Zn": 0.048, "O": 0.062, "Te": 0.039}, "rms_displacement_by_axis_at_298_K_Å": {"Ba": {"c": 0.109, "perpendicular to c": 0.099}, "Sr": {"c": 0.106, "perpendicular to c": 0.099}, "Zn": {"c": 0.103, "perpendicular to c": 0.117}, "O": {"c": 0.102, "perpendicular to c": 0.11}, "Te": {"c": 0.098, "perpendicular to c": 0.102}}}, "structure": {"cell": {"a": 4.253, "c": 12.599}, "sites": [["Ba", "1a", 0, 0, 0], ["Sr", "1b", "1/3", "2/3", 0.5003], ["Zn", "1c", "2/3", "1/3", 0.3066], ["Zn", "1c", "2/3", "1/3", 0.7916], ["O", "1c", "2/3", "1/3", 0.4566], ["O", "1c", "2/3", "1/3", 0.942], ["Te", "1a", 0, 0, 0.7074], ["Te", "1b", "1/3", "2/3", 0.222]], "relaxed_in": "r²SCAN", "starting_structure": "a calculated one from the Open Quantum Materials Database"}, "ground_state": {"method": "r²SCAN", "program": "dft", "energy_above_hull_meV_per_atom": 29, "magnetic_order": "none"}, "notes_on_the_results": {"notes": ["The zone's boundary is listed only where a wave doubles the cell. The softest mode there has 40% of its kinetic energy on Ba, 37% on Te and 19% on Zn, and moves the atoms mostly perpendicular to c."]}, "run_times": {"this_property": ["r²SCAN single point, 17 runs (8 atoms, 192 k-points): 17 to 38 s each on 4 vCPUs (AMD EPYC), summing to 9.5 min.", "r²SCAN single point, 40 runs (16 atoms, 96 k-points): 13 to 48 s each on 16 vCPUs, summing to 14 min.", "r²SCAN DFPT permittivity and Born charges with their ground state (8 atoms, 144 k-points, further k-points of its own for the field's response): 27 s on 16 vCPUs (AMD EPYC).", "phonopy, phonon spectrum and thermal properties from given force constants (8 atoms): 2 s on 4 vCPUs (AMD EPYC).", "phonopy, phonon density of states from given force constants (8 atoms): 2 s on 4 vCPUs (AMD EPYC).", "phonopy, phonon dispersion from given force constants (8 atoms): 1 s on 4 vCPUs (AMD EPYC).", "Together these used 4.4 vCPU-hours."]}}